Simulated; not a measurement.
{"formula": "YNi2Si", "space_group": "P6_3/mmc", "property": "orbital make-up of the electronic states", "method": {"name": "r²SCAN, with Löwdin's projections of the states", "program": "our DFT code", "known_error": "In our tests on 61 crystals, our DFT code and VASP agreed within 0.05 eV on a centre and 1 point on a share nine times in ten, but another choice of orbitals often changes a share by 10 to 60% of itself, and typically moves a centre by 0.1 eV, or by 0.3 for an early metal's d and 0.7 for a metal's p."}, "notes": ["Our DFT code projects the states on free atoms' orbitals, made orthogonal by Löwdin's method, and our own script averages over energy, so counts and shares are approximate.", "A shell's centre is the mean energy of the middle 80% of its filled states, over all its element's atoms, and its marks are the means around their 10% and 90% points. Its count includes its share of the bonds, so a formally empty shell has one too.", "Energies are from the Fermi level, and states are counted down to −12 eV, or −17 for Y 4d and Si 3p. A shell may have gaps between its marks, so its centre is a mean and needn't be a level. Weight in a distant band can pull a mark far out, and the centre too.", "Densities of states are of both spins, and are converged to about 5%, except beside narrow peaks and in dips. Those at the Fermi level are averaged over about 0.1 eV, so beside a steep edge they take in its tail.", "The rest of the states lies in shells that aren't named, such as most elements' outer s, or in no orbital, as between the atoms. Most metals' empty p shells aren't projected on, so their neighbours' counts and shares take in part of that weight.", "The d shell of Y is wide enough to take in part of the neighbours' states, so its weight in the filled states and at the Fermi level can be too high."], "values": {"filled_shells": {"Y 4d": {"electrons_per_atom": 2.1, "centre_eV": -2.64, "lower_mark_eV": -6.8, "upper_mark_eV": -0.4}, "Ni 3d": {"electrons_per_atom": 8.9, "centre_eV": -2.21, "lower_mark_eV": -3.8, "upper_mark_eV": -1.1}, "Si 3p": {"electrons_per_atom": 3.3, "centre_eV": -3.72, "lower_mark_eV": -5.8, "upper_mark_eV": -0.7}}, "states_at_the_fermi_level_per_eV_per_atom": 0.59, "mean_states_per_eV_per_atom_in_ranges_from_the_fermi_level": {"−1.5 to 0 eV": 1.12, "−0.3 to 0 eV": 0.55, "0 to 0.3 eV": 0.59, "0 to 1.5 eV": 0.49}, "shares_at_the_fermi_level_percent": {"Ni 3d": 38, "Y 4d": 26, "Si 3p": 20, "the rest": 17}, "states_at_the_fermi_level_per_eV_per_atom_of_its_element": {"Y 4d": 0.61, "Ni 3d": 0.44, "Si 3p": 0.47}}, "structure": {"cell": {"a": 3.965, "c": 9.258}, "sites": [["Y", "2c", "1/3", "2/3", 0.25], ["Ni", "4f", "1/3", "2/3", 0.5526], ["Si", "2a", 0, 0, 0]], "relaxed_in": "r²SCAN", "starting_structure": "a calculated one from the Alexandria database"}, "ground_state": {"method": "r²SCAN", "program": "our DFT code", "energy_above_hull_meV_per_atom": 0, "magnetic_order": "none"}, "notes_on_the_results": {"notes": ["Within 1.5 eV of the Fermi level the density of states, per eV and atom and averaged over about 0.1 eV, is highest (3.77) at −1.40 eV. It stays above half of that from −1.63 to −1.27 eV, which reaches beyond those 1.5 eV. Within 1.5 eV of the Fermi level it is lowest (0.27) at +1.20 eV."]}, "run_times": {"this_property": ["Our DFT code, r²SCAN single point with density of states (8 atoms, 400 k-points, 2,527-point k-mesh for the density of states): 36 s on 4 vCPUs (AMD EPYC)."]}}